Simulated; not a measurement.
{"formula": "KCuSnTe3", "space_group": "P2_1/m", "property": "plasma frequency and Fermi velocity", "method": {"name": "r²SCAN+rVV10", "program": "The DFT code and BoltzTraP2 26.3.1", "known_error": "In our tests on 28 metals, its plasma frequencies missed the measured ones by 13% in the median and were mostly too high, most of all in the magnets Fe and FeSn, at 1.7 and 2.6 times the measured."}, "notes": ["The remaining notes are on the crystal's structure and ground state.", "r²SCAN+rVV10 puts Cu's and Ag's filled d levels too high, so such a compound's gap is typically 0.6 to 1.1 eV too narrow, and can close."], "caution": "Some of these results are doubtful; see the notes after them.", "structure": {"cell": {"a": 9.726, "b": 4.248, "c": 9.727, "beta": 108.99}, "sites": [["K", "2e", 0.241, 0.25, 0.1945], ["Cu", "2e", 0.5674, 0.25, 0.0641], ["Sn", "2e", 0.146, 0.25, 0.6706], ["Te", "2e", 0.4639, 0.25, 0.7859], ["Te", "2e", 0.8315, 0.25, 0.5414], ["Te", "2e", 0.8541, 0.25, 0.1179]], "relaxed_in": "r²SCAN+rVV10", "starting_structure": "a calculated one from the Alexandria database"}, "values": {"plasma_frequency_eV": null, "rms_fermi_velocity_1e5_m_per_s": null, "resistivity_times_mean_free_path_1e-16_ohm_m2": null}, "ground_state": {"method": "r²SCAN+rVV10", "program": "dft", "energy_above_hull_meV_per_atom": 36, "magnetic_order": "none"}, "notes_on_the_results": {"notes": ["The sums over the Fermi surface are at 300 K, without spin–orbit coupling. The plasma frequency is Drude's, unscreened. All electrons are taken to have one mean free path λ, which isn't calculated. Correlations that make electrons heavier are left out. The figures below failed a check, so they are only a guide, and aren't given as values.", "The plasma frequency is 0.91 eV along b, 0.59 along [101] and 0.24 along [10−1], with a root mean square of 0.64. The root-mean-square velocity is 2.95 × 10⁵ m/s. On their own k-mesh, these sums have 0.057 states per eV and atom at the Fermi level.", "The resistivity times λ is 215 × 10⁻¹⁶ Ω m² along b, 469 along [101] and 3500 along [10−1], with a harmonic mean of 425. A product of over 999 isn't given as a value, since it is only rough, and the k-mesh's noise can make it far too low.", "These figures aren't settled: between the two densest k-meshes that were used, the lowest, the middle and the highest plasma frequency differ by 0.01, 0.04 and 0.09 eV, and their root mean square by 9%.", "These figures fail our check of the slopes at some points, where the interpolated ones are about 11% too shallow.", "The remaining notes are on the crystal's structure and ground state.", "Spin–orbit coupling takes the ground state's density of states at the Fermi level from 0.10 to 0.12 per eV per atom."]}, "run_times": {"this_property": ["r²SCAN+rVV10 single point with band energies, 18 runs (12 atoms, 120 k-points): from 16 s (bands at 59 k-points) to 2.2 min (bands at 1,384 k-points) on 16 vCPUs (Intel Xeon), summing to 18 min.", "BoltzTraP2, band interpolation and Boltzmann transport, 5 runs (12 atoms, 4 bands): from 1 s (59 irreducible k-points) to 37 s (2,968 irreducible k-points) on 4 vCPUs (AMD EPYC), summing to 46 s.", "BoltzTraP2, band interpolation and Boltzmann transport (12 atoms, 4 bands, 8,304 irreducible k-points): 2.6 min on 32 vCPUs (AMD EPYC).", "Together these used 6.2 vCPU-hours."]}}